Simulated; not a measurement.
{"title": "HF breaking the C–Si back bond of (*Si)₂(*SiF)CF, on Si(100)-(2×1), with one F on each dimer atom", "sort": "cleavage of a back bond", "process": "chemical etching, by neutral molecules or atoms in a vacuum, with no ions, light or solvent", "equation": "(*Si)₂(*SiF)CF + HF(g) → (*Si)(*SiF)CHF + *SiF", "notation": "A star marks an atom that is bound to the rest of the solid, a dot a dangling bond, and (g) one molecule or atom in the gas.", "surface": "Si(100)-(2×1), with one F on each dimer atom. C took the place of the reacting Si atom.", "molecules": ["HF, hydrogen fluoride"], "series": [{"series": "A molecule breaks one of a surface atom's bonds (the etchant: HF; the proton's relay: none; the surface: Si(100)-(2×1), with one F on each dimer atom; the site: 1; the atom's end groups: F; the atom's bonds to the solid: 3; the reacting element: C; the kind of bond: one to the solid)", "what_changes": "the bond", "here": "to *Si (a back bond), with H going to the reacting atom"}, {"series": "A molecule breaks one of a surface atom's bonds (the etchant: HF; the proton's relay: none; the surface: Si(100)-(2×1), with one F on each dimer atom; the site: 1; the atom's end groups at first: F; the reacting element: C; the kind of bond: one to the solid; the earlier steps' gas: F₂)", "what_changes": "the number of earlier steps on that atom, and where an atom has unlike bonds the one that breaks", "here": "0, (*Si)₂(*SiF)CF, bond to *Si (a back bond), with H going to the reacting atom"}, {"series": "A molecule breaks one of a surface atom's bonds (the etchant: HX; the proton's relay: none; the surface: Si(100)-(2×1), with one X on each dimer atom; the site: 1; the bond: to *Si (a back bond), with H going to the reacting atom; the atom's end groups: X; the atom's bonds to the solid: 3; the reacting element: C)", "what_changes": "the halogen X", "here": "F"}], "method": {"slab": "The slab was cut from the bulk crystal, with 7 atomic layers and an H-capped back. The lowest 2 layers and their H are held. For this record DFT relaxed all but the 32 held atoms of the slab's 80 (Si₅₅CH₁₆F₈), in a periodic cell of 10.87 by 10.87 Å at 90° (1.18 nm²) that is 25 Å high. The cell's sides and the held atoms' places were set beforehand, with our DFT code, another plane-wave PAW code.", "dft": "Plane-wave PAW DFT in VASP 6.6.1, with a cutoff of 500 eV, a 2×2 mesh of k-points shifted from Γ by 0.5 and 0.5 of a step, Gaussian smearing of 0.01 eV and a dipole correction. Each gas is one molecule in a box, at the same cutoff. The PAW datasets are VASP's C_GW_new, F_GW_new, H_GW and Si, whose projectors are applied in real space on slabs. Structures were converged on r²SCAN+rVV10's own forces, to 0.03 eV/Å unless a doubt says otherwise, by our optimiser, in which a learned potential only chooses the next point. Each energy is then a single point from a fresh start, with its total moment held at a whole number. Where a closed shell on a slab had orbitals that polarise easily, or a narrow gap, a start with opposed moments was tried too, and a triplet if that won, if the gap was narrow or, in r²SCAN+rVV10, if one atom had filled and empty levels close together. A molecule with a small gap was tried at other total moments. Other methods began from r²SCAN+rVV10's moments, and on a slab kept an open shell's total. The lowest state is given, and that search can miss a lower one. The values in HSE06-D3(BJ), rev-vdW-DF2 and RPBE are such single points on r²SCAN+rVV10's structures, and not those methods' own minima or saddles. RPBE has no dispersion term, so can put a state that dispersion binds, as it does a large adsorbed molecule, far too high. Short launches in RPBE start each run, seed its spins, and print the charges of r²SCAN+rVV10's orbitals, which they then hold still. Their energies and forces, of which VASP can warn, aren't used. HSE06's exact exchange is on VASP's coarser grid (PRECFOCK = Fast), which by an estimate puts about 1% of such cases off by 0.02 to 0.05 eV, or over 10% of a small value.", "search": "Paths were searched with the potential PET-MAD (PET-MAD-S 1.6, learned from r²SCAN without spin), with D3(BJ) added. From 2 choices of reacting atoms it relaxed 96 poses with the bonds half made, tried to climb from 2 of them to saddles, and drove the bonds from 26 other starts, and found 2 paths, repeats included. 2 of the lowest paths were then tried in DFT. The record gives one that runs downhill from the gas if there is one, and otherwise the lowest, preferring those without side reactions. Each saddle has a negative curvature in DFT, and was followed down on both sides. A lower path, or another reaction altogether, may exist. Any barrier between the gas and the path's start wasn't searched for in DFT. Beside those counts, a second search from 22 new starts, with another learned potential, offered DFT one further path. The lowest product was also sought by a second search, from new starts.", "clusters": "A value “on a cluster” is the slab's in HSE06-D3(BJ), plus the named method's less HSE06-D3(BJ)'s on CH16F2Si8, which is cut from each structure around the reacting atoms, with H on its 15 cut bonds. A gas is its own cluster. Those runs are PySCF's, all-electron and scalar-relativistic (X2C), with density fitting and no counterpoise correction. The functionals are in x2c-TZVPPall with added diffuse functions, and the VV10 and rVV10 terms are evaluated on densities that were converged without them. Whatever the cluster leaves out, such as most of a molecule's binding by dispersion, stays the hybrid's. As a test of the cut, the change from r²SCAN+rVV10 to HSE06-D3(BJ) in the barrier differs by 0.02 eV between cluster and slab, or 1% of that value. In six steps of deposition, ωB97M-V's values on a cluster lay a mean 0.07 eV (6%) from its values on the whole slab in our DFT code, mostly binding more, and 0.19 eV (25%) for one adsorption.", "zero_point_terms": "They are harmonic, from the vibrations of 10 atoms at and around the reacting bonds, with all the others held. DFT's are from central differences of 0.03 Å, which soften the turning of an X–H, so that a free H₂'s or HF's reads up to about 200i cm⁻¹. "}, "known_errors": ["Where 17 saddles from the same search were set against experiments, mostly for small molecules on silicon and metals, r²SCAN+rVV10's energy from the gas was off by 0.38 eV on average (70% of their mean size), and too low in 16. Against seven measured activation energies of eliminations from silanes, halodisilanes and germanes in the gas, r²SCAN+rVV10 with zero-point terms was off by 0.18 eV on average (8%), and missed our mark on the changes between like reactions (0.28 eV off, or about 100% of their mean size). On those molecules ωB97M-V (7%) and CCSD(T) (5%) met our marks. The highest step of one atom's removal didn't predict the measured activation energies of eight whole etches of Si and SiO₂, and missed our mark. Three of those, all by halogens or their atoms, had a stage for which no path to a stable product was found, and the other five were off by 0.8 eV on average (about 80%). These checks, and any counts of repeated searches, are from calculations in our DFT code, another code. The quickest 26 of 28 steps that were searched afresh in both codes had the same sort of outcome, though in one a search found only a part of the path. Their r²SCAN+rVV10 barriers and other energies differed by a mean 0.018 eV (under 2%), and by at most 0.05 eV but for two reaction energies (0.13 and 0.28 eV), whose searches probably found different products. The other 2 weren't compared.", "In a random 44 steps with a whole barrier, a harder search from another seed moved that by a mean 0.04 eV (3%), and lowered no highest saddle by over 0.05 eV, but in two it found only a barrier 0.3 or 0.5 eV (5 or 48%) higher. Of eight with a partial or stray path, it lowered one by 1.05 eV (75% of those barriers' mean). Of 11 with no barrier, it gave a saddle in one. ", "Energies are electronic ones, extrapolated to no smearing, with no zero-point, thermal or entropy terms and no spin–orbit coupling. They hold for this slab and coverage, and the slab's size wasn't varied for this case."], "reacting_bonds": {"mechanism_searched": "The reacting C atom gains H, and the Si atom from which it parts gains F.", "site_and_mechanism": "directly", "bonds_to_form": ["C49–H82", "Si48–F81"], "bonds_to_break": ["H82–F81", "C49–Si48"]}, "outcome": "One saddle was found on the path.", "values": [{"quantity": "barrier", "definition": "The energy of the saddle less that of the path's start.", "eV": {"r²SCAN+rVV10": 1.77, "HSE06-D3(BJ)": 1.88, "rev-vdW-DF2": 1.69, "RPBE": 1.74, "ωB97M-V on a cluster": 1.95}, "agreement": "The slab's 3 methods with dispersion span 0.19 eV, or 11% of r²SCAN+rVV10's value.", "zero_point_term_to_add_eV": {"r²SCAN+rVV10": -0.12}}, {"quantity": "saddle's energy from the gas", "definition": "The energy of the saddle less that of the reactants apart. It's negative where the saddle lies below the gas's level.", "eV": {"r²SCAN+rVV10": 1.34, "HSE06-D3(BJ)": 1.57, "rev-vdW-DF2": 1.34, "RPBE": 1.75, "ωB97M-V on a cluster": 1.6}, "agreement": "The slab's 3 methods with dispersion agree on the sign, and span 0.23 eV, or 17% of r²SCAN+rVV10's value. RPBE, without dispersion, has the same sign as r²SCAN+rVV10.", "zero_point_term_to_add_eV": {"r²SCAN+rVV10": -0.05}}, {"quantity": "reverse barrier", "definition": "The energy of the saddle less that of the path's end.", "eV": {"r²SCAN+rVV10": 2.33, "HSE06-D3(BJ)": 2.36, "rev-vdW-DF2": 2.11, "RPBE": 2.06, "ωB97M-V on a cluster": 2.52}, "agreement": "The slab's 3 methods with dispersion span 0.25 eV, or 11% of r²SCAN+rVV10's value.", "zero_point_term_to_add_eV": {"r²SCAN+rVV10": -0.19}}, {"quantity": "adsorption energy", "definition": "The energy of the path's start less that of the reactants apart. It's negative where the gas binds, before it reacts. Only places near the reacting sites were searched.", "eV": {"r²SCAN+rVV10": -0.43, "HSE06-D3(BJ)": -0.3, "rev-vdW-DF2": -0.36, "RPBE": 0.01, "ωB97M-V on a cluster": -0.35}, "agreement": "The slab's 3 methods with dispersion agree on the sign, and span 0.13 eV, or 30% of r²SCAN+rVV10's value.", "zero_point_term_to_add_eV": {"r²SCAN+rVV10": 0.06}}, {"quantity": "reaction energy", "definition": "The energy of the path's end less that of the reactants apart. It's negative where the step releases energy. The product is the minimum in which this path ends, and may not be the lowest.", "eV": {"r²SCAN+rVV10": -0.99, "HSE06-D3(BJ)": -0.78, "rev-vdW-DF2": -0.77, "RPBE": -0.32, "ωB97M-V on a cluster": -0.92}, "agreement": "The slab's 3 methods with dispersion agree on the sign, and span 0.22 eV, or 22% of r²SCAN+rVV10's value. RPBE, without dispersion, has the same sign as r²SCAN+rVV10.", "zero_point_term_to_add_eV": {"r²SCAN+rVV10": 0.14}}], "rate_constants": {"about": "log₁₀ of rates in s⁻¹ over one saddle at one site, by harmonic transition-state theory. Each takes its method's energies, and r²SCAN+rVV10's quantum vibrations of the atoms that the zero-point terms cover, with those under 50 cm⁻¹ raised to that. The spread is that of the methods with dispersion. It isn't the whole error, since tunnelling, other paths, anharmonic motion and the other atoms' entropy are left out. None is given where a barrier is too low for the theory, or from a molecule that the method binds by under 3kT. They haven't been checked against measurements, and aren't rates of growth or etching.", "tables": [{"of": "From the gas over the saddle. It's for a free site and an ideal gas at 1 Torr, and holds while adsorbed molecules mostly desorb again. None is given where they would mostly fill the site.", "rates": [{"celsius": 25, "log10_per_second": {"r²SCAN+rVV10": -18.6, "HSE06-D3(BJ)": -22.6, "rev-vdW-DF2": -18.6, "RPBE": -25.5, "ωB97M-V on a cluster": -23.0}, "spread_in_decades": 4.4}, {"celsius": 250, "log10_per_second": {"r²SCAN+rVV10": -9.4, "HSE06-D3(BJ)": -11.6, "rev-vdW-DF2": -9.3, "RPBE": -13.3, "ωB97M-V on a cluster": -11.8}, "spread_in_decades": 2.5}, {"celsius": 600, "log10_per_second": {"r²SCAN+rVV10": -4.3, "HSE06-D3(BJ)": -5.7, "rev-vdW-DF2": -4.3, "RPBE": -6.7, "ωB97M-V on a cluster": -5.8}, "spread_in_decades": 1.5}]}, {"of": "From the path's start over the saddle. The molecule can desorb instead, so this doesn't rank gases by how readily they react.", "rates": [{"celsius": 25, "log10_per_second": {"r²SCAN+rVV10": -15.6, "HSE06-D3(BJ)": -17.4, "rev-vdW-DF2": -14.3, "RPBE": null, "ωB97M-V on a cluster": -18.6}, "spread_in_decades": 4.3}, {"celsius": 250, "log10_per_second": {"r²SCAN+rVV10": -3.5, "HSE06-D3(BJ)": -4.6, "rev-vdW-DF2": -2.8, "RPBE": null, "ωB97M-V on a cluster": -5.3}, "spread_in_decades": 2.5}, {"celsius": 600, "log10_per_second": {"r²SCAN+rVV10": 2.9, "HSE06-D3(BJ)": 2.3, "rev-vdW-DF2": 3.3, "RPBE": null, "ωB97M-V on a cluster": 1.8}, "spread_in_decades": 1.5}]}, {"of": "Backwards from the path's end over the saddle.", "rates": [{"celsius": 25, "log10_per_second": {"r²SCAN+rVV10": -23.3, "HSE06-D3(BJ)": -23.8, "rev-vdW-DF2": -19.6, "RPBE": -18.8, "ωB97M-V on a cluster": -26.5}, "spread_in_decades": 6.9}, {"celsius": 250, "log10_per_second": {"r²SCAN+rVV10": -7.5, "HSE06-D3(BJ)": -7.8, "rev-vdW-DF2": -5.4, "RPBE": -5.0, "ωB97M-V on a cluster": -9.3}, "spread_in_decades": 3.9}, {"celsius": 600, "log10_per_second": {"r²SCAN+rVV10": 1.0, "HSE06-D3(BJ)": 0.8, "rev-vdW-DF2": 2.2, "RPBE": 2.5, "ωB97M-V on a cluster": -0.1}, "spread_in_decades": 2.3}]}]}, "notes": ["A separate search over sites and conformers found no product of this equation alone that lies more than 0.05 eV below this path's."], "states": {"about": "All of these are r²SCAN+rVV10's, unless a key names another method. An atom's number is its place in the cell, and a bonded neighbour is any atom within about 1.3 times the sum of the covalent radii, which at a saddle can be a mere contact. Energies count from the surface before the step, with any arriving gas far away. An imaginary wavenumber is from DFT's curvature along a direction that the optimiser's model gave, so its size is roughly a lower limit. Stiff vibrations are the harmonic ones above 1300 cm⁻¹, of the atoms around the reacting bonds alone. A slab's gap and edges are those of the whole thin slab at its k-points, surface states and underside included, so they aren't the material's own. Those points omit Γ, so they can overstate even the slab's gap, and serve only to compare states. Where a molecule has no bound empty level, its LUMO is a state of its box. The dipole is the whole cell's, and is positive where its positive end is on top. Bader's charges are left out where their basins were doubtful, and on a slab with covalent bonds between like atoms, where their signs can mislead. Hirshfeld's are on another scale, and are usually several times smaller. ", "in_order": [{"state": "the surface before the step", "is": "a minimum", "lengths_Å": {"C49–Si48": 1.98}, "bonded_neighbours_Å": {"Si48": "C49 1.98, Si36 2.34, Si33 2.40, Si56 2.41", "C49": "F73 1.41, Si48 1.98, Si41 1.98, Si52 2.02"}, "hirshfeld_charges_e": {"Si48": 0.08, "C49": -0.12}, "gap_eV": {"r²SCAN+rVV10": 1.37, "HSE06-D3(BJ)": 1.84}, "band_edges_from_the_vacuum_eV": {"r²SCAN+rVV10": {"highest_filled": -6.78, "lowest_empty": -5.4}, "HSE06-D3(BJ)": {"highest_filled": -7.14, "lowest_empty": -5.3}}, "dipole_e_Å": -1.0}, {"state": "the arriving gas", "is": "a molecule of HF", "lengths_Å": {"H82–F81": 0.92}, "stiff_vibrations_per_cm": [4055], "bonded_neighbours_Å": {"F81": "H82 0.92", "H82": "F81 0.92"}, "hirshfeld_charges_e": {"F81": -0.22, "H82": 0.22}, "homo_lumo_gap_eV": {"r²SCAN+rVV10": 9.72, "HSE06-D3(BJ)": 10.73}}, {"state": "the path's start", "is": "a minimum", "energy_eV": -0.43, "lengths_Å": {"C49–H82": 2.66, "Si48–F81": 2.93, "H82–F81": 0.94, "C49–Si48": 1.99}, "stiff_vibrations_per_cm": [3703], "bonded_neighbours_Å": {"Si48": "C49 1.99, Si36 2.34, Si33 2.40, Si56 2.41", "C49": "F73 1.45, Si41 1.99, Si48 1.99, Si52 2.02", "F81": "H82 0.94", "H82": "F81 0.94"}, "hirshfeld_charges_e": {"Si48": 0.08, "C49": -0.12, "F81": -0.17, "H82": 0.16}, "gap_eV": {"r²SCAN+rVV10": 1.37, "HSE06-D3(BJ)": 1.84}, "dipole_e_Å": -0.93}, {"state": "the saddle", "is": "a saddle", "energy_eV": 1.34, "lengths_Å": {"C49–H82": 1.45, "Si48–F81": 2.03, "H82–F81": 1.12, "C49–Si48": 2.53}, "angles_deg": {"F81–H82–C49": 173, "Si48–C49–H82": 48, "H82–F81–Si48": 67, "C49–Si48–F81": 67}, "imaginary_wavenumber_per_cm": 1037, "stiff_vibrations_per_cm": [1682], "bonded_neighbours_Å": {"Si48": "H82 1.90, F81 2.03, Si56 2.37, Si33 2.38, Si36 2.39", "C49": "F73 1.44, Si41 1.96, Si52 1.98", "F81": "H82 1.12, Si48 2.03", "H82": "F81 1.12, Si48 1.90"}, "hirshfeld_charges_e": {"Si48": 0.13, "C49": -0.12, "F81": -0.13, "H82": 0.06}, "gap_eV": {"r²SCAN+rVV10": 1.41, "HSE06-D3(BJ)": 1.88}, "dipole_e_Å": -1.06}, {"state": "the path's end", "is": "a minimum", "energy_eV": -0.99, "lengths_Å": {"C49–H82": 1.09, "Si48–F81": 1.63, "H82–F81": 2.0, "C49–Si48": 3.68}, "stiff_vibrations_per_cm": [3154], "bonded_neighbours_Å": {"Si48": "F81 1.63, Si33 2.32, Si56 2.35, Si36 2.37", "C49": "H82 1.09, F73 1.44, Si52 1.96, Si41 2.01", "F81": "Si48 1.63", "H82": "C49 1.09"}, "hirshfeld_charges_e": {"Si48": 0.16, "C49": -0.09, "F81": -0.15, "H82": 0.04}, "gap_eV": {"r²SCAN+rVV10": 1.57, "HSE06-D3(BJ)": 2.04}, "dipole_e_Å": -0.98}]}, "structures": {"about": "Positions in Å of the reacting groups and the atoms that hold them, with the vacuum along +z. The minima and saddles are r²SCAN+rVV10's. The slab is periodic in its plane, so two bonded atoms may be printed a cell apart.", "the path's start": "Si33 0.05 5.45 12.50; Si36 2.72 2.71 12.18; Si41 4.05 6.51 13.70; Si48 1.63 4.11 13.71; C49 3.25 4.91 14.55; Si52 4.67 3.48 14.74; Si56 0.60 2.31 14.93; F73 2.95 5.27 15.93; F81 0.41 5.61 15.91; H82 1.29 5.57 16.22", "the saddle": "Si33 -0.01 5.43 12.44; Si36 2.71 2.78 12.26; Si41 4.16 6.55 13.72; Si48 1.39 4.06 13.78; C49 3.53 5.00 14.75; Si52 4.77 3.45 14.76; Si56 0.50 2.21 14.96; F73 3.61 5.39 16.13; F81 1.05 5.39 15.27; H82 2.14 5.29 15.02", "the path's end": "Si33 -0.12 5.44 12.30; Si36 2.70 2.82 12.28; Si41 4.29 6.52 13.91; Si48 1.14 4.01 13.62; C49 4.23 5.08 15.31; Si52 5.07 3.36 14.92; Si56 0.42 2.18 14.92; F73 5.18 5.52 16.30; F81 1.69 5.14 14.65; H82 3.29 5.01 15.85"}, "run_times": ["search for the step's paths with the learned potential PET-MAD and D3(BJ) (82 atoms): 4,104 s on 16 vCPUs (AMD EPYC).", "starts for a second search with the learned potential PET-MAD and D3(BJ) (82 atoms): 226 s on 8 vCPUs (AMD EPYC).", "searches for saddles and their ends with a learned potential, and not DFT (82 atoms): 85 s on one shared H100.", "single points on a second search's paths with the learned potential PET-MAD and D3(BJ) (82 atoms): 31 s on 4 vCPUs (AMD EPYC).", "search for the lowest product with the learned potential PET-MAD and D3(BJ) (82 atoms): 212 s on 16 vCPUs (Intel Xeon).", "first guesses at the step's saddles with the learned potential PET-MAD and D3(BJ) (82 atoms): 157 s on 16 vCPUs (Intel Xeon).", "relaxations with a learned potential, and not DFT (82 atoms): 19 s on one shared H100.", "checks of the proposed structures with the learned potential PET-MAD and D3(BJ) (82 atoms): 31 s on 8 vCPUs (AMD EPYC).", "single points of a molecule or a capped cluster in HSE06-D3(BJ), ωB97M-V, r²SCAN+rVV10, in a triple-zeta basis, in PySCF, 4 runs (25 to 27 atoms): 182 to 319 s each on 16 vCPUs (AMD EPYC, Intel Xeon).", "single points of a molecule or a capped cluster in HSE06-D3(BJ), ωB97M-V, r²SCAN+rVV10, in a triple-zeta basis, in PySCF (2 atoms): 10 s on 8 vCPUs (AMD EPYC)."]}